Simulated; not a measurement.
{"formula": "BeSnAs2", "space_group": "I-42d", "property": "band gap", "method": {"name": "HSE06, without phonons or spin–orbit coupling, but for the values that name the coupling", "program": "dft", "known_error": "In our tests on 150 semiconductors to which it gave 1 to 4 eV, HSE06 missed the measured gap by 0.3 eV on average, and was up to about 1 eV too narrow in ionic ones."}, "notes": ["HSE06's band edges were sought on its k-mesh, at points where the ground state's bands lie at or near their edges, and where its own levels pointed to a narrower gap. So a place that symmetry doesn't fix is usually taken from those bands, and is only rough.", "The change that spin–orbit coupling makes to the gap is from HSE06 made self-consistent with it.", "In our tests on 16 gaps under 4 eV, HSE06 with the coupling was 0.2 eV narrower than measured on average, and it can be 1 eV narrower in an ionic crystal.", "Coordinates of k are in the reciprocal axes of the conventional cell."], "structure": {"cell": {"a": 5.613, "c": 11.293}, "sites": [["Be", "4a", 0, 0, 0], ["Sn", "4b", 0, 0, 0.5], ["As", "8d", 0.1974, 0.25, 0.125]], "relaxed_in": "r²SCAN", "starting_structure": "a calculated one from the Materials Project"}, "values": {"band_gap_eV": 1.33, "gap_type": "indirect", "valence_top_at": "Γ", "conduction_bottom_at": "near k = (0, 0, 0.67)", "least_direct_gap_eV": 1.55, "least_direct_gap_at": "Γ", "band_gap_with_spin_orbit_eV": 1.21, "least_direct_gap_with_spin_orbit_eV": 1.42}, "ground_state": {"method": "r²SCAN", "program": "dft", "energy_above_hull_meV_per_atom": 0, "band_gap_eV": 0.99, "band_gap_with_spin_orbit_eV": 0.88, "magnetic_order": "none"}, "run_times": {"this_property": ["HSE06 single point with band energies, 3 runs (8 atoms, bands at 1 k-point): from 15 s (3×3×3 k-mesh) to 42 s (75 k-points) on 16 vCPUs, summing to 88 s.", "HSE06+SOC single point with band energies (8 atoms, 3×3×3 k-mesh, bands at 1 k-point): 2.2 min on 16 vCPUs (Intel Xeon).", "Together these used 58 vCPU-minutes."]}}